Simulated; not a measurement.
{"formula": "Ni2IrCu", "space_group": "Cmmm", "property": "magnetic ground state among collinear orders", "method": {"name": "r²SCAN", "program": "dft", "known_error": "On metals of V to Ni other than oxides and halides in our tests, it told rightly whether a magnet has a net moment or is an antiferromagnet in 82 of 96, made strong magnets' net moments 14% too large on average, and gave moments to 13 of 22 that have no magnetic order. Its competing phases and elements may have used any of our builds. Put on one zero, their energies agreed within 0.13 meV per atom in nine of ten, but about one magnetic run in fifty ended in another state."}, "notes": ["The moments are spins alone, and a site's is that within a sphere whose radius is about 0.4 of its atom's shortest bond.", "The values with spin–orbit coupling rest on a further run, with no atom moved and the spins started along c. All the others leave it out.", "Moments that are too large can reverse the polarisation's sign, as they do in iron.", "In our tests r²SCAN made most magnetic metals' net moments too large, a few by over half. A weak moment can be several times too large, and even a large one may not be real."], "caution": "Some of these results are doubtful; see the notes after them.", "structure": {"cell": {"a": 5.128, "b": 7.179, "c": 2.568}, "sites": [["Ni", "4e", 0.25, 0.25, 0], ["Ir", "2c", 0.5, 0, 0.5], ["Cu", "2d", 0, 0, 0.5]], "relaxed_in": "r²SCAN", "starting_structure": "a calculated one from the Alexandria database"}, "values": {"magnetic_order": "ferromagnetic", "kind_of_order_is_decided_in_this_method": true, "net_moment_μB_per_formula_unit": 1.31, "magnetisation_T": 0.32, "site_moments_μB": {"Ni": 0.51, "Ir": 0.33, "Cu": 0.04}, "spin_polarisation_at_fermi_level_percent": -43, "with_spin_orbit": {"sizes_of_spin_moments_μB": {"Ni": 0.48, "Ir": 0.26}, "net_spin_moment_μB_per_formula_unit": 1.16}, "without_it_on_the_same_k_points": {"sizes_of_spin_moments_μB": {"Ni": 0.5, "Ir": 0.31}, "net_spin_moment_μB_per_formula_unit": 1.26}, "list_of_orders": [{"order": "parallel spins", "energy_meV_per_magnetic_atom": 0}, {"order": "spins opposed in half of the Ni–Ni pairs at 2.57 Å and all at 3.59 Å (0.4 μB on Ni and no moment on Ir)", "energy_meV_per_magnetic_atom": 8.2}, {"order": "spins opposed in half of the Ni–Ni pairs at 2.57 Å and none at 3.59 Å (no moment on Ir)", "energy_meV_per_magnetic_atom": 8.8}, {"order": "spins opposed in none of the Ni–Ni pairs at 2.57 Å and all at 3.59 Å (no moment on Ir)", "energy_meV_per_magnetic_atom": 9.0}]}, "ground_state": {"method": "r²SCAN", "program": "dft", "energy_above_hull_meV_per_atom": 43}, "notes_on_the_results": {"notes": ["By their coarse meshes of k-points, the list's energies can be several meV off.", "The polarisation is averaged over about 0.1 eV, and is negative since it favours the minority spin.", "This is the lowest state found from 11 collinear starts. The list's distances and energies, per Ni or Ir atom, are from rougher runs with fewer k-points, on the structure relaxed from parallel spins. With the two compared states relaxed and with the full k-points, the best other state lies 9.9 meV per Ni or Ir atom higher. The list leaves out further states, from +13.3 up."]}}